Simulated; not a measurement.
{"formula": "Mn3PaSe6", "space_group": "R3", "property": "orbital make-up of the electronic states", "method": {"name": "r²SCAN, with Löwdin's projections of the states", "program": "our DFT code", "known_error": "In our tests on 61 crystals, our DFT code and VASP agreed within 0.05 eV on a centre and 1 point on a share nine times in ten, but another choice of orbitals often changes a share by 10 to 60% of itself, and typically moves a centre by 0.1 eV, or by 0.3 for an early metal's d and 0.7 for a metal's p."}, "notes": ["Our DFT code projects the states on free atoms' orbitals, made orthogonal by Löwdin's method, and our own script averages over energy, so counts and shares are approximate.", "A shell's centre is the mean energy of the middle 80% of its filled states, over all its element's atoms, and its marks are the means around their 10% and 90% points. Its count includes its share of the bonds, so a formally empty shell has one too.", "Energies are from the Fermi level, and states are counted down to −12 eV, or −17 for Pa 6d and Se 4p. A shell may have gaps between its marks, so its centre is a mean and needn't be a level. Weight in a distant band can pull a mark far out, and the centre too.", "In reality the 5f states of Pa are much changed by spin–orbit coupling and by correlation, which are left out, so their figures are only a rough guide.", "Densities of states are of both spins, and are converged to about 5%, except beside narrow peaks and in dips. Those at the Fermi level are averaged over about 0.1 eV, so beside a steep edge they take in its tail.", "The rest of the states lies in shells that aren't named, such as most elements' outer s, or in no orbital, as between the atoms. Most metals' empty p shells aren't projected on, so their neighbours' counts and shares take in part of that weight.", "The d shell of Pa is wide enough to take in part of the neighbours' states, so its weight in the filled states and at the Fermi level can be too high.", "These states are calculated without spin–orbit coupling, which would split Se 4p.", "The remaining notes are on the crystal's structure and ground state.", "Few compounds of Pa have been made, so a missing competing phase is likelier than usual.", "A partly filled 5f shell has several states in r²SCAN, and a calculation can end in one that is up to 0.1 eV per atom above the lowest, with another gap and another ranking of the magnetic orders.", "r²SCAN puts the filled 5f levels of protactinium too high and the empty ones too low, which can close a gap, and then makes its magnetic order unreliable.", "Without a U, r²SCAN can turn an insulating sulfide or selenide with moments into a metal, as r²SCAN did GaV₄S₈ in our tests, though most such metals had no gap in HSE06 either.", "r²SCAN can give a metal moments that are too large, or that the real one lacks, and can choose the wrong order."], "caution": "The crystal's structure or ground state is in some doubt; see the notes after the results.", "values": {"filled_shells": {"Mn 3d": {"electrons_per_atom": 5.3, "centre_eV": -3.44, "lower_mark_eV": -4.5, "upper_mark_eV": -1.7}, "Pa 6d": {"electrons_per_atom": 2.7, "centre_eV": null, "lower_mark_eV": null, "upper_mark_eV": -1.3}, "Pa 5f": {"electrons_per_atom": 1.7, "centre_eV": -1.49, "lower_mark_eV": -3.3, "upper_mark_eV": -0.4}, "Se 4p": {"electrons_per_atom": 4.7, "centre_eV": -2.79, "lower_mark_eV": -4.8, "upper_mark_eV": -1.0}}, "states_at_the_fermi_level_per_eV_per_atom": 0.38, "mean_states_per_eV_per_atom_in_ranges_from_the_fermi_level": {"−1.5 to 0 eV": 0.59, "−0.3 to 0 eV": 0.33, "0 to 0.3 eV": 0.32, "0 to 1.5 eV": 0.78}, "shares_at_the_fermi_level_percent": {"Se 4p": 62, "Mn 3d": 21, "Pa 5f": 11, "Pa 6d": 3, "the rest": 3}, "states_at_the_fermi_level_per_eV_per_atom_of_its_element": {"Mn 3d": 0.26, "Pa 6d": 0.12, "Pa 5f": 0.41, "Se 4p": 0.39}}, "structure": {"cell": {"a": 6.693, "c": 18.555}, "sites": [["Mn", "3a", 0, 0, 0], ["Mn", "3a", 0, 0, 0.187], ["Mn", "3a", 0, 0, 0.4984], ["Pa", "3a", 0, 0, 0.6842], ["Se", "9b", 0.0087, 0.6567, 0.2552], ["Se", "9b", 0.0173, 0.3655, 0.7602]], "relaxed_in": "r²SCAN", "starting_structure": "a calculated one from the Alexandria database"}, "ground_state": {"method": "r²SCAN", "program": "our DFT code", "energy_above_hull_meV_per_atom": 66, "magnetic_order": "ferromagnetic", "kind_of_order_is_decided_in_this_method": false}, "notes_on_the_results": {"notes": ["Part of Pa 6d lies far down, among the s bands, which pull its lower mark down to −13.0 eV, and can pull its centre too, which comes out at −4.76 eV, so neither is given as a value.", "Within 1.5 eV of the Fermi level the density of states, per eV and atom and averaged over about 0.1 eV, is highest (2.38) at +1.25 eV. Unaveraged, it is under 0.002, as in a gap or a very light band, from about +0.38 to +0.93 eV.", "The remaining notes are on the crystal's structure and ground state.", "The ground state's moments on protactinium are the spins alone, without the orbital moments that spin–orbit coupling brings. The real moments on protactinium, and their order, may be quite different, or they may vanish.", "The magnetic order is undecided, since the lowest states are too close to rank with confidence."]}, "run_times": {"this_property": ["Our DFT code, r²SCAN single point with density of states (10 atoms, 7×7×7 k-mesh, 12×12×12 k-mesh for the density of states, spin-polarised): 3.0 min on 16 vCPUs (Intel Xeon)."]}}